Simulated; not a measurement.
{"formula": "Na3AlCr2S6", "space_group": "C2/m", "property": "relaxed structure and formation energy", "method": {"name": "r²SCAN", "program": "dft", "known_error": "On compounds other than oxides and halides in our tests, it missed measured formation enthalpies by 0.06 eV per atom and volumes by 1.6% on average. Its competing phases and elements may have used any of our builds. Put on one zero, their energies agreed within 0.13 meV per atom in nine of ten, but about one magnetic run in fifty ended in another state."}, "notes": ["A learned potential took the relaxation's first steps, and DFT finished it. No distortion of lower symmetry was looked for, except any that an order of spins or orbitals brings, so the crystal may be unstable against one.", "The hull is built from a list of measured and predicted phases of these elements, in the same method. Most of those were relaxed by a learned potential and then loosely by DFT, which in a few left the potential's cell as it was.", "In our tests the cohesive energies of 22 transition metals missed by 0.4 eV per atom on average, and a compound carries its elements' errors in proportion.", "A label such as Na1 counts that element's sites, in the structure's order.", "The formation energy is relative to bcc Na, fcc Al, antiferromagnetic bcc Cr and orthorhombic S₈.", "Our list of phases has no other structure of this formula, so none was compared.", "r²SCAN can choose the wrong magnetic order, or give one to a crystal that really has none."], "caution": "Some of these results are doubtful; see the notes after them.", "values": {"formation_energy_eV_per_atom": -1.31, "energy_above_hull_meV_per_atom": 10, "cohesive_energy_eV_per_atom": 3.94, "band_gap_eV": 2.0, "gap_is_direct": false, "least_direct_gap_eV": 2.12, "density_g_per_cm3": 3.04, "volume_Å3_per_atom": 17.85, "magnetic_order": "ferromagnetic", "kind_of_order_is_decided_in_this_method": false, "net_moment_μB_per_formula_unit": 6.0, "dimensions_of_bonding": 3, "is_polar": false, "nearest_neighbours_Å": {"Al–S": 2.43, "Cr–S": 2.44, "Na–S": 2.82}, "neighbours": {"Na1": "6 S at 2.83 Å [NaS₆ octahedron, angles 78 to 102°]", "Na2": "6 S (2 at 2.82 and 4 at 2.83 Å) [NaS₆ octahedron, angles 78 to 102°]", "Al": "6 S at 2.43 Å [AlS₆ octahedron, angles 86 to 94°]", "Cr": "6 S at 2.44 Å [CrS₆ octahedron, angles 86 to 94°]", "S1": "1 Al at 2.43 Å, 2 Cr at 2.44 Å and 3 Na at 2.83 Å", "S2": "1 Al at 2.43 Å, 2 Cr at 2.44 Å and 3 Na (1 at 2.82 and 2 at 2.83 Å)"}, "shortest_distances_of_other_pairs_Å": {"Na–Na": 3.56, "Cr–Cr": 3.57, "Al–Cr": 3.57, "Na–Cr": 3.83, "Na–Al": 3.84}, "lowest_mixture_of_other_formulas": [{"formula": "NaCrS2", "space_group": "R-3m", "share_of_atoms": 0.667, "formation_energy_eV_per_atom": -1.269, "structure_is_from": "the Materials Project"}, {"formula": "NaAlS2", "space_group": "I-42d", "share_of_atoms": 0.333, "formation_energy_eV_per_atom": -1.421, "structure_is_from": "OQMD"}], "energy_above_that_mixture_meV_per_atom": 10}, "structure": {"cell": {"a": 6.179, "b": 10.702, "c": 6.798, "beta": 107.63}, "sites": [["Na", "2a", 0, 0, 0], ["Na", "4g", 0, 0.3322, 0], ["Al", "2d", 0, 0.5, 0.5], ["Cr", "4h", 0, 0.1666, 0.5], ["S", "4i", 0.2346, 0, 0.7012], ["S", "8j", 0.2332, 0.3337, 0.7009]], "relaxed_in": "r²SCAN", "before_relaxation": {"source": "a calculated one from the Alexandria database", "space_group": "C2/m", "cell": {"a": 6.203, "b": 10.745, "c": 6.845, "beta": 107.59}, "sites": [["Na", "2a", 0, 0, 0], ["Na", "4g", 0, 0.3324, 0], ["Al", "2d", 0, 0.5, 0.5], ["Cr", "4h", 0, 0.1666, 0.5], ["S", "4i", 0.2328, 0, 0.6988], ["S", "8j", 0.233, 0.3332, 0.6985]]}}, "notes_on_the_results": {"notes": ["Another state ties with parallel spins, which are shown by convention.", "Through its 6 S, each Na shares edges with 6 Na, 2 Al and 4 Cr, and corners with 2 Al and 4 Cr. Through its 6 S, Al shares edges with 6 Na and 6 Cr, and corners with 6 Na. Through its 6 S, Cr shares edges with 6 Na, 3 Al and 3 Cr, and corners with 6 Na.", "The magnetic order is undecided, since the lowest states are too close to rank with confidence.", "The gap depends on the order: in r²SCAN and on the same k-points, another state, with opposed spins and no net moment, has a gap that is 0.09 eV wider.", "The band gap is indirect, from Γ to a point near k = (0.2, 0.47, 0.18). Both edges of the gap belong to the majority spin. The least direct gap within one spin lies at a point near k = (0.14, 0.44, 0.12). Here k is in the reciprocal axes of the conventional cell.", "Without a U, the gap in r²SCAN of a compound with moments on an open d shell can be several times too narrow."]}, "run_times": {"relaxation_and_ground_state": ["The learned potential PET-OMat, first guess at the structure, which DFT may not use (12 atoms): 11 s on 4 vCPUs (AMD EPYC).", "r²SCAN single point, 9 runs: from 7 s (12 atoms, 45 k-points, light settings) to 22 s (24 atoms, 24 k-points, spin-polarised, light settings) on 4 vCPUs (Intel Xeon), summing to 2.2 min.", "r²SCAN single point, 12 runs (spin-polarised): from 4 s (24 atoms, 32 k-points, light settings) to 24 s (24 atoms, 96 k-points) on 16 vCPUs, summing to 2.2 min.", "r²SCAN relaxation (12 atoms, 45 k-points, spin-polarised, 6 steps): 9 s on 16 vCPUs (Intel Xeon).", "r²SCAN single point with band energies, 3 runs (12 atoms, 192 k-points, spin-polarised): from 16 s (bands at 52 k-points) to 21 s (bands at 15 k-points) on 16 vCPUs (Intel Xeon), summing to 57 s.", "Together these used 62 vCPU-minutes."]}}